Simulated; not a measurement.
{"formula": "ZnSe", "space_group": "P6_3mc", "property": "second-order optical susceptibility", "method": {"name": "r²SCAN perturbation theory to third order, for the electrons at low frequency with the ions held", "program": "The DFT code, with our own scripts for the figures over directions", "known_error": "In our tests on 17 crystals with gaps over 1.5 eV in r²SCAN, a main entry was typically 15% from the one measured with infrared light and at worst 3 times it, in NaNO₂, and small entries were far rougher."}, "notes": ["The response has local fields but no excitons, and keeps r²SCAN's own gap, which is about 1.9 eV on its k-mesh, though a mesh can miss the band edges.", "d is half of χ⁽²⁾, in Voigt's notation with x along a and z along c. Symmetry, and Kleinman's at low frequency, gives the entries that aren't listed, and all change sign in the inverted crystal.", "A powder's d is Kurtz and Perry's root mean square over orientations, which ignores phase matching. The largest d is a size, without its sign.", "The remaining notes are on the crystal's structure and ground state.", "A crystal with this formula and space group has been made, but this one began from another, predicted structure, and needn't have the same arrangement of atoms.", "The gap in r²SCAN is typically 20 to 30% too narrow, by our tests."], "values": {"powder_d_pm_per_V": 13.1, "largest_d_with_pump_and_harmonic_polarised_alike_pm_per_V": 25.4, "light_polarised_for_that_d": "along c", "d_pm_per_V": {"d33": 25.4, "d31": -11.5}, "refractive_indices_for_light_polarised": {"across c": 2.518, "along c": 2.526}, "miller_ratio_pm_per_V": 0.085}, "measured": ["Measured on ZnSe (F-43m): refractive index 2.4 (at 2500 nm).", "Measured on ZnSe (F-43m): refractive index 2.62.", "Measured on ZnSe (F-43m): refractive index 2.4 (infrared).", "Measured on ZnSe (phase not stated): refractive index 2.66 (single crystal, at 550 nm, cubic).", "Measured on ZnSe (F-43m): refractive index 2.44 (at 2000 nm, 298 K).", "Measured on ZnSe (F-43m): refractive index 2.61 (at 600 nm)."], "structure": {"cell": {"a": 4.004, "c": 13.112}, "sites": [["Zn", "2a", 0, 0, 0], ["Zn", "2b", "1/3", "2/3", 0.2498], ["Se", "2a", 0, 0, 0.187], ["Se", "2b", "1/3", "2/3", 0.4374]], "relaxed_in": "r²SCAN", "starting_structure": "a calculated one from the Alexandria database"}, "ground_state": {"method": "r²SCAN", "program": "dft", "energy_above_hull_meV_per_atom": 0, "magnetic_order": "none"}, "notes_on_the_results": {"notes": ["Miller's ratio is the powder's d over the cube of the mean linear susceptibility. The run bounds its own numerical error at 0.01 pm/V in an entry of d."]}, "run_times": {"this_property": ["r²SCAN DFPT Raman tensors and χ⁽²⁾ with their ground state (8 atoms, 72 k-points, 576-point k-mesh for the density and further k-points of its own for the field's response): 6.0 min on 16 vCPUs (Intel Xeon)."]}}